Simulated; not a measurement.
{"material": "FeAl₆ with Co on 2 of 4 Fe sites and Ga on 10 of 24 Al sites", "family": "alloyed compounds of solder joints and wire bonds", "design": {"compound": "FeAl6", "pad_additive": "Co", "pad_percent": 40, "solder_additive": "Ga", "solder_percent": 40}, "formula": "FeCoAl7Ga5", "started_from": "a structure of the plain compound from a list of calculated crystals, which a learned potential may have relaxed", "space_group_of_that_start": "Cmcm", "method": "r²SCAN, at 0 K, with the cell and atoms relaxed and without spin–orbit coupling", "check_against_measurements": {"summary": "For plain compounds the change of volume passed its check against diffraction, where differences between two missed by 1.6 percentage points (root mean square, 106 crystals), or 2.1 for those of Fe and Co (19). So did an additive's effect on it in alloys without Fe or Co, missing by 0.8 in 10 series. The heat was compared with calorimetry on 52 crystals, and on 11 additions, whose effects it missed by 3.7 kJ for each mole of atoms, against a bar of 2.5, and the energy above rivals is unchecked.", "properties": {"change of volume": {"bar": "missed, with an error in an additive's effect of 1.01 percentage points in alloys with Fe or Co, the only ones that missed, against a bar of 1 and 1.7 for predicting no change", "least_change_taken_as_resolved": "2.2 percentage points"}, "heat of reaction": {"bar": "missed, with an error in a change of 11 kJ for each mole of atoms, against a bar of 8 and 27 for predicting no change", "least_change_taken_as_resolved": "11.1 kJ/mol of atoms"}}}, "warnings": "The compound is in the lowest of the ordered structures that were tried, which isn't always the one that is known, and it may form only when hot or under pressure. Most measured compounds of Cu, Ni, Fe and Co give out more heat than is calculated, so a positive heat needn't mean that one doesn't form. The rivals are the elements and a list of binary compounds, calculated in the same way, with no solid solutions or ternary compounds. Phonons aren't tested.", "volume_change_on_forming_from_the_solid_elements_percent": -8.99, "heat_of_formation_kJ_per_mole_of_atoms": -7.83, "energy_above_its_rivals_kJ_per_mole_of_atoms": 8.38, "rivals_lowest_mixture_by_shares_of_the_atoms": {"Ga": 0.357, "Co2Al5": 0.094, "Co2Al9": 0.246, "Fe4Al13": 0.304}, "largest_move_of_an_atom_on_relaxing_angstrom": 0.44, "largest_strain_of_the_cells_shape_percent": 8.4, "passes_the_test_of_stability": false, "test_of_stability": "On relaxing, no atom moves by over 0.6 Å and the cell's shape strains by at most 12%. The crystal also lies at most 5 kJ for each mole of atoms above its rivals, or, if the compound without additives already lies above its own rivals, at most 5 kJ more than that.", "volume_cubic_angstrom_per_atom": 14.933, "density_g_per_cm3": 5.181, "structure_before_relaxing": {"cell_angstrom": [[6.4006, 0.0, 0.0], [0.0, 7.4015, 0.0], [-3.2003, -3.7008, 8.7066]], "symbols": ["Al", "Al", "Al", "Ga", "Al", "Ga", "Ga", "Al", "Al", "Al", "Ga", "Ga", "Co", "Fe", "Ga", "Al", "Al", "Ga", "Al", "Ga", "Ga", "Al", "Al", "Al", "Ga", "Al", "Co", "Fe"], "fractional_positions": [[0.25, 0.57483, 0.5], [0.69275, 0.54992, 0.09984], [-0.0, 0.32483, 0.0], [0.80725, 0.95008, 0.90016], [0.08744, 0.0561, 0.75], [0.0, 0.67517, 0.0], [0.84291, 0.70008, 0.40016], [0.41256, 0.4439, 0.25], [0.41256, 0.8061, 0.25], [0.08744, 0.6939, 0.75], [0.65709, 0.79992, 0.59984], [0.25, 0.92517, 0.5], [0.08105, 0.625, 0.25], [0.41895, 0.875, 0.75], [0.75, 0.07483, 0.5], [0.19275, 0.04992, 0.09984], [0.5, 0.82483, 0.0], [0.30725, 0.45008, 0.90016], [0.58744, 0.5561, 0.75], [0.5, 0.17517, 0.0], [0.34291, 0.20008, 0.40016], [0.91256, 0.9439, 0.25], [0.91256, 0.3061, 0.25], [0.58744, 0.1939, 0.75], [0.15709, 0.29992, 0.59984], [0.75, 0.42517, 0.5], [0.58105, 0.125, 0.25], [0.91895, 0.375, 0.75]]}, "structure_after_relaxing": {"cell_angstrom": [[6.2443, -0.0053, 0.0356], [-0.0109, 7.7383, -0.4581], [-3.0639, -4.4144, 8.8974]], "symbols": ["Al", "Al", "Al", "Ga", "Al", "Ga", "Ga", "Al", "Al", "Al", "Ga", "Ga", "Co", "Fe", "Ga", "Al", "Al", "Ga", "Al", "Ga", "Ga", "Al", "Al", "Al", "Ga", "Al", "Co", "Fe"], "fractional_positions": [[0.19454, 0.5925, 0.50195], [0.68334, 0.52448, 0.09986], [0.05261, 0.34645, 0.00473], [0.82695, 0.98781, 0.89468], [0.08491, 0.04078, 0.72704], [-0.0517, 0.67468, -0.0024], [0.80731, 0.73056, 0.39345], [0.41801, 0.4538, 0.2707], [0.3872, 0.79747, 0.22587], [0.10681, 0.70001, 0.77207], [0.68027, 0.74872, 0.60335], [0.3112, 0.91204, 0.50302], [0.07724, 0.62675, 0.25639], [0.42763, 0.87293, 0.75395], [0.69097, 0.08195, 0.50086], [0.18216, 0.022, 0.09855], [0.55181, 0.84414, 0.00294], [0.32595, 0.48552, 0.8956], [0.58135, 0.5404, 0.72733], [0.45155, 0.17573, -1e-05], [0.30895, 0.24004, 0.39128], [0.91736, 0.95295, 0.27108], [0.88645, 0.29724, 0.22626], [0.60451, 0.20105, 0.77298], [0.18415, 0.25888, 0.60227], [0.80588, 0.4014, 0.50053], [0.57627, 0.12071, 0.25402], [0.9263, 0.36901, 0.75165]]}, "additives_sites": "One ordered arrangement, the lowest that the learned potential PET-MAD found on relaxing candidates. It also gave the starting volume.", "moments_from_a_parallel_start_bohr_magnetons": [-0.01, 0.0, -0.01, -0.01, -0.03, -0.01, -0.0, -0.0, -0.0, -0.02, -0.01, -0.01, -0.05, 1.03, -0.01, 0.0, -0.01, -0.01, -0.03, -0.01, -0.0, -0.0, -0.0, -0.03, -0.01, -0.01, -0.05, 1.16], "run_times": ["search of arrangements with the learned potential PET-MAD (28 atoms): 267 s on 16 vCPUs (Intel Xeon).", "r²SCAN relaxation of the cell (28 atoms): 4,958 s on 16 vCPUs (Intel Xeon).", "r²SCAN relaxation of the cell, 2 runs (28 atoms): 4,258 to 5,115 s each on 60 vCPUs (Intel Xeon)."]}